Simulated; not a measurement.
{"formula": "Y3SbS2", "space_group": "P-3m1", "property": "Mössbauer parameters", "of": {"nucleus": "121Sb"}, "method": {"name": "r²SCAN", "program": "dft", "known_error": "In our tests its isomer shifts missed 16 measured ones by 0.5 mm/s on average, and its quadrupole couplings missed 83 measured ones of various elements, three of them Sb's, by 10% in the median."}, "notes": ["The parameters are for atoms at rest. Velocities are for the γ ray of 37.13 keV. The coupling is eQVzz, for the ground level's tabulated quadrupole moment Q of −543 mb (Stone, IAEA, INDC(NDS)-0833, 2021).", "The isomer shift is against InSb, from the density at the nucleus by a straight line that is fitted to the measured shifts of 16 sites. In our tests that line put InSb itself at +0.47 mm/s, and not at zero. How well it ranks similar crystals hasn't been tested.", "Spin–orbit coupling is left out, which can move the gradients at and beside Sb. In our tests it moved some heavy elements' by next to nothing, and Bi's in Bi₂Se₃ by over half."], "values": {"sites": {"Sb": {"isomer_shift_mm_per_s": 1.58, "quadrupole_coupling_mm_per_s": -1.13, "Vzz_1e21_V_per_m2": 2.58, "asymmetry": 0, "Vzz_axis": "along c"}}}, "structure": {"cell": {"a": 4.078, "c": 9.925}, "sites": [["Y", "1a", 0, 0, 0], ["Y", "2d", "1/3", "2/3", 0.3093], ["Sb", "1b", 0, 0, 0.5], ["S", "2d", "1/3", "2/3", 0.8455]], "relaxed_in": "r²SCAN", "starting_structure": "a calculated one from the Open Quantum Materials Database"}, "ground_state": {"method": "r²SCAN", "program": "dft", "energy_above_hull_meV_per_atom": 46, "magnetic_order": "none"}, "notes_on_the_results": {"notes": ["By Löwdin's projections, Sb's valence shell holds 1.49 s and 3.97 p electrons, of which the p orbital along the axis of Vzz holds 1.33 electrons, and the two across it 1.32 each on average. These counts move charge from anions to cations, so they compare only between sites with like neighbours, and to about 0.03 electron. In our tests an imbalance of under 0.2 electron followed the gradient poorly. In a few test crystals an s electron was worth about −19 mm/s of shift, and a p electron +1."]}, "run_times": {"this_property": ["r²SCAN single point with electric field gradients (6 atoms, 3,087 k-points): 7 s on 16 vCPUs (AMD EPYC).", "r²SCAN single point with electric field gradients (6 atoms, 1,701 k-points): 13 s on 4 vCPUs (AMD EPYC).", "r²SCAN single point (6 atoms, 576 k-points): 10 s on 4 vCPUs (AMD EPYC).", "Together these used 3.4 vCPU-minutes."]}}